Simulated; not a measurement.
{"series": "Binding of C₆H₄N₃⁻, to give Cu(I) with n × benzotriazole, at a net charge of +1 − n", "what_changes": "the number of ligands, n", "about": "These values are gathered from the members' own records, and the series may have further members that aren't given here. A pair of members is compared in the methods that have both. The methods disagree on it if two put it in opposite orders, each by more than any stated margin, and it's otherwise too close to tell if one is within that margin. Signs are counted likewise. A percentage is null where the mean size is within the margin. Agreement between methods doesn't show that they're right.", "quantities": [{"quantity": "log₁₀ K of binding, with 12 outer waters", "methods_and_checks": ["Single points in def2-TZVPD and SMD water, with any CCSD(T) in a local approximation (DLPNO) and near its basis limit, on B3LYP-D4's structures and vibrations of the lowest forms that a learned potential proposed, at 25 °C. Any CCSD(T) has ωB97M-V's outer waters. All methods share their arrangements, which scatter by about 6 kJ/mol a solute, so small differences between members may be chance. Against 553 binding constants that were measured, or follow from measured constants, ωB97M-V's values with 12 outer waters were 2.5 powers of ten off on average (50% of their mean size), with a mean error of +1.8. The other methods' average misses were: PBE0-D3(BJ) 3.3, r²SCAN-D4 2.9, CCSD(T) 2.5 (on 131). Between like-charged cases that differ only in the ion or the ligand, the 2741 changes were off by 67% of their measured mean size, and 92% of the 1754 of a power of ten or more had the right sign. Within one oxidation state, the 2708 changes were off by 67% of their measured mean size, and 92% of the 1736 of a power of ten or more had the right sign. The check of ωB97M-V, whose marks were 2 powers of ten, 50% and 85%, was missed."], "members": [{"member": "n = 1", "note": "[Cu(H₂O)₄]⁺ + C₆H₄N₃⁻ ⇌ [Cu(C₆H₄N₃)(H₂O)] + 3 H₂O.", "ωB97M-V": 7.1, "PBE0-D3(BJ)": 9.9, "r²SCAN-D4": 10.0, "CCSD(T)": 11.4}, {"member": "n = 2", "note": "[Cu(C₆H₄N₃)(H₂O)] + C₆H₄N₃⁻ ⇌ [Cu(C₆H₄N₃)₂]⁻ + H₂O.", "ωB97M-V": 7.1, "PBE0-D3(BJ)": 6.6, "r²SCAN-D4": 6.1}], "agreement": {"margin": 0.5, "all methods": {"on_each_member's_sign": {"agree": 2, "disagree": 0}, "on_each_pair's_order": {"agree": 0, "disagree": 0, "too_close_to_tell": 1}}, "PBE0-D3(BJ) against ωB97M-V": {"on_each_member's_sign": {"agree": 2, "disagree": 0}, "on_each_pair's_order": {"agree": 0, "disagree": 0, "too_close_to_tell": 1}, "mean_difference": 1.15, "mean_absolute_difference_as_percent_of_the_mean_size": 23.2, "mean_absolute_difference_in_changes_between_members_as_percent_of_their_mean_size": null}, "r²SCAN-D4 against ωB97M-V": {"on_each_member's_sign": {"agree": 2, "disagree": 0}, "on_each_pair's_order": {"agree": 0, "disagree": 0, "too_close_to_tell": 1}, "mean_difference": 0.95, "mean_absolute_difference_as_percent_of_the_mean_size": 27.5, "mean_absolute_difference_in_changes_between_members_as_percent_of_their_mean_size": null}}}, {"quantity": "log₁₀ K of binding, with no outer waters", "methods_and_checks": ["Single points in def2-TZVPD and SMD water, with any CCSD(T) in a local approximation (DLPNO) and near its basis limit, on B3LYP-D4's structures and vibrations of the lowest forms that a learned potential proposed, at 25 °C. Each species' form was chosen by ωB97M-V, allowing for outer waters, and so needn't be its lowest without them, or in another method. Against 553 binding constants that were measured, or follow from measured constants, ωB97M-V's values with no outer waters were 9.3 powers of ten off on average (185% of their mean size), with a mean error of +9.3. The other methods' average misses were: PBE0-D3(BJ) 10.0, r²SCAN-D4 10.1, LC-ωPBE-D3(BJ) 10.4, CCSD(T) 9.1 (on 188). Between like-charged cases that differ only in the ion or the ligand, the 2741 changes were off by 121% of their measured mean size, and 93% of the 1754 of a power of ten or more had the right sign. Within one oxidation state, the 2708 changes were off by 120% of their measured mean size, and 93% of the 1736 of a power of ten or more had the right sign. The check of ωB97M-V, whose marks were 2 powers of ten, 50% and 85%, was missed."], "members": [{"member": "n = 1", "note": "[Cu(H₂O)₄]⁺ + C₆H₄N₃⁻ ⇌ [Cu(C₆H₄N₃)(H₂O)] + 3 H₂O.", "ωB97M-V": 11.8, "PBE0-D3(BJ)": 13.4, "r²SCAN-D4": 13.6, "LC-ωPBE-D3(BJ)": 14.4, "CCSD(T)": 16.1}, {"member": "n = 2", "note": "[Cu(C₆H₄N₃)(H₂O)] + C₆H₄N₃⁻ ⇌ [Cu(C₆H₄N₃)₂]⁻ + H₂O.", "ωB97M-V": 9.1, "PBE0-D3(BJ)": 10.3, "r²SCAN-D4": 10.9, "LC-ωPBE-D3(BJ)": 10.8}], "agreement": {"margin": 0.5, "all methods": {"on_each_member's_sign": {"agree": 2, "disagree": 0}, "on_each_pair's_order": {"agree": 1, "disagree": 0}}, "PBE0-D3(BJ) against ωB97M-V": {"on_each_member's_sign": {"agree": 2, "disagree": 0}, "on_each_pair's_order": {"agree": 1, "disagree": 0}, "mean_difference": 1.4, "mean_absolute_difference_as_percent_of_the_mean_size": 13.4, "mean_absolute_difference_in_changes_between_members_as_percent_of_their_mean_size": 14.8}, "r²SCAN-D4 against ωB97M-V": {"on_each_member's_sign": {"agree": 2, "disagree": 0}, "on_each_pair's_order": {"agree": 1, "disagree": 0}, "mean_difference": 1.8, "mean_absolute_difference_as_percent_of_the_mean_size": 17.2, "mean_absolute_difference_in_changes_between_members_as_percent_of_their_mean_size": 0.0}, "LC-ωPBE-D3(BJ) against ωB97M-V": {"on_each_member's_sign": {"agree": 2, "disagree": 0}, "on_each_pair's_order": {"agree": 1, "disagree": 0}, "mean_difference": 2.15, "mean_absolute_difference_as_percent_of_the_mean_size": 20.6, "mean_absolute_difference_in_changes_between_members_as_percent_of_their_mean_size": 33.3}}}, {"quantity": "the product's shortest bond from the centre to that ligand, in Å", "methods_and_checks": ["B3LYP-D4 in C-PCM water, with no outer waters. Each species' form was chosen by ωB97M-V, allowing for outer waters, and so needn't be its lowest without them, or in another method."], "members": [{"member": "n = 1", "note": "In [Cu(C₆H₄N₃)(H₂O)].", "B3LYP-D4": 1.868}, {"member": "n = 2", "note": "In [Cu(C₆H₄N₃)₂]⁻.", "B3LYP-D4": 1.879}]}]}